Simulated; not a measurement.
{"formula": "YFeSb2", "space_group": "P4/nmm", "property": "Mössbauer parameters", "of": {"nucleus": "121Sb"}, "method": {"name": "r²SCAN", "program": "dft", "known_error": "In our tests its isomer shifts missed 16 measured ones by 0.5 mm/s on average, and its quadrupole couplings missed 83 measured ones of various elements, three of them Sb's, by 10% in the median."}, "notes": ["The parameters are for atoms at rest. Velocities are for the γ ray of 37.13 keV. The coupling is eQVzz, for the ground level's tabulated quadrupole moment Q of −543 mb (Stone, IAEA, INDC(NDS)-0833, 2021). A site's number counts its element's sites in the structure's order.", "The hyperfine field rests on the calculated magnetic order, leaves out its orbital and dipolar parts, and isn't given as a value. At Sb in Pd₂MnSb it was 15% too large (Phys. Rev. C 13, OSTI 7362589).", "The isomer shift is against InSb, from the density at the nucleus by a straight line that is fitted to the measured shifts of 16 sites. In our tests that line put InSb itself at +0.47 mm/s, and not at zero. How well it ranks similar crystals hasn't been tested.", "Spin–orbit coupling is left out, which can move the gradients at and beside Sb. In our tests it moved some heavy elements' by next to nothing, and Bi's in Bi₂Se₃ by over half.", "The gradients are those of the magnetic state, whose order, uneven filling of the orbitals or slight distortion can give a site a gradient or an asymmetry that the structure's symmetry forbids.", "The remaining notes are on the crystal's structure and ground state.", "r²SCAN puts the magnetic metals Cr, Fe and Co too low in energy beside many of their compounds, so one that has been made can seem unstable, most of all where that element is among its competing phases.", "In square sheets of Fe in tetrahedra, r²SCAN gives moments that are too large, and often a gap. Real crystals with such sheets are mostly metals, with smaller moments or, as in FeSe and LiFeAs, no magnetic order.", "r²SCAN can give a metal moments that are too large, or that the real one lacks, and can choose the wrong order."], "caution": "The crystal's structure or ground state is in some doubt; see the notes after the results.", "structure": {"origin_choice": 2, "cell": {"a": 4.181, "c": 10.576}, "sites": [["Y", "2c", 0.25, 0.25, 0.2652], ["Fe", "2a", 0.75, 0.25, 0], ["Sb", "2b", 0.75, 0.25, 0.5], ["Sb", "2c", 0.25, 0.25, 0.8367]], "relaxed_in": "r²SCAN", "starting_structure": "a calculated one from the Alexandria database"}, "values": {"sites": {"Sb1": {"isomer_shift_mm_per_s": -0.85, "quadrupole_coupling_mm_per_s": 15.01, "Vzz_1e21_V_per_m2": -34.2, "asymmetry": 0, "Vzz_axis": "along c", "contact_hyperfine_field_T": null}, "Sb2": {"isomer_shift_mm_per_s": 1.8, "quadrupole_coupling_mm_per_s": -0.11, "Vzz_1e21_V_per_m2": 0.25, "asymmetry": 0, "Vzz_axis": "along c", "contact_hyperfine_field_T": null}}, "mean_isomer_shift_mm_per_s": 0.48}, "ground_state": {"method": "r²SCAN", "program": "dft", "energy_above_hull_meV_per_atom": 108, "magnetic_order": "ferromagnetic", "kind_of_order_is_decided_in_this_method": false}, "notes_on_the_results": {"notes": ["At Sb1 the calculation gives a contact hyperfine field of +8.4 T, counted as positive along the crystal's net spin moment.", "At Sb2 the calculation gives a contact hyperfine field of +14.4 T, counted as positive along the crystal's net spin moment.", "By Löwdin's projections, Sb1's valence shell holds 1.63 s and 3.45 p electrons, of which the p orbital along the axis of Vzz holds 1.41 electrons, and the two across it 1.02 each on average; Sb2's valence shell holds 1.56 s and 4.04 p electrons, of which the p orbital along the axis of Vzz holds 1.36 electrons, and the two across it 1.34 each on average. These counts move charge from anions to cations, so they compare only between sites with like neighbours, and to about 0.03 electron. In our tests such counts followed large changes of a gradient, but not always those of about 10%. In a few test crystals an s electron was worth about −19 mm/s of shift, and a p electron +1.", "The remaining notes are on the crystal's structure and ground state.", "The magnetic order is undecided, since the lowest states are too close to rank with confidence."]}, "run_times": {"this_property": ["r²SCAN single point with electric field gradients, 2 runs (8 atoms, spin-polarised): 52 s (968 k-points) and 83 s (2,250 k-points) on 16 vCPUs (Intel Xeon).", "r²SCAN single point (8 atoms, 576 k-points, spin-polarised): 2.5 min on 4 vCPUs (Intel Xeon).", "Together these used 46 vCPU-minutes."]}}